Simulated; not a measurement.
{"material": "monolayer BiOI on Al(111)", "family": "contacts to monolayer semiconductors", "design": {"channel": "BiOI", "contact": "Al", "face": null}, "system": "monolayer BiOI on Al(111)", "channel": "BiOI", "contact": "Al", "contact_structure": "fcc", "contact_face": "(111)", "method": "One unstrained sheet on a slab of the contact, relaxed in r²SCAN+rVV10 by our DFT code, with 0.1 eV of Gaussian smearing, from a structure that the learned potential PET-MAD had chosen and relaxed. The Fermi level and the electrostatic potential are from r²SCAN+rVV10 single points in our DFT code. The work of separation is from r²SCAN+rVV10 single points on the whole and its two parts, in our DFT code. The free sheet's HSE06 band edges, from our DFT code, with spin–orbit shifts from HSE06 runs with and without the coupling in our DFT code, are placed by the electrostatic potential at the sheet's innermost atoms. The values are the cells' weighted mean. The check against measurements used spin–orbit shifts from r²SCAN+rVV10 in VASP, and wasn't repeated with the shifts that are used here.", "check_against_measurements": {"summary": "Against published spectra of 18 monolayers on clean conductors (such as those of Bruix et al.), hole barriers were 0.20 eV off (root mean square, and 0.64 at worst), and the change from one channel to another 0.13 eV off, while three monolayer transistors' electron barriers (Xing et al. and Liu et al.) were 0.16 to 0.63 eV under the calculated ones. The change from one contact to another is much less sure: in those spectra it was 0.23 eV off, no better than predicting no change (0.20), and in devices, mostly of thicker flakes that were calculated as one sheet, it was 0.34 eV off against 0.42, a gain that rests on one laboratory's series, with only 5 of 14 large calculated changes measured at half their size or more. One more measured contact gave no result, as its relaxation didn't settle. A later comparison, with one spectrum each of MoSSe, WSSe, PtTe₂, phosphorene, arsenene and PbI₂ (such as that of Sakano et al.), was worse: their hole barriers were 0.38 eV off (0.73 for phosphorene), and a change of channel 0.41 eV, against 0.73 for predicting none. Beyond those, only the dichalcogenides of Mo and W, PtSe₂, InSe and GaSe were compared. The other properties, the metallic compounds and most of the other contacts weren't.", "properties": {"electron barrier": {"bar": "missed, with an error of 0.23 eV in a change of contact in spectra, against 0.20 for predicting no change, though it met the bar in devices and, over all the spectra, for a change of channel", "least_change_taken_as_resolved": "0.45 eV"}, "hole barrier": {"bar": "missed, with an error of 0.23 eV in a change of contact in spectra, against 0.20 for predicting no change, though it met the bar in devices and, over all the spectra, for a change of channel", "least_change_taken_as_resolved": "0.45 eV"}}, "failed": {"a barrier's change between two contacts, against spectra": "an error in a change of 0.23 eV, against a bar of 0.40 and 0.20 for predicting no change, though it beat that against devices"}}, "limits": "This is an ideal, clean and static contact to an undoped sheet, unlike a metal that is evaporated straight onto one. The free sheet's edges are moved rigidly, which leaves out the contact's screening of the gap and the mixing of their states. Barriers read from transistors can be far lower. Only pure Fe, Co and Ni have spin, and no charge density wave is looked for, though a contact's free top layer can relax into one. The sheet can shift one thin slab's work function by up to about 0.3 eV.", "caution": "Some of these results are doubtful; see the notes after them.", "definitions": "The electron barrier is the sheet's conduction edge less the Fermi level, and the hole barrier the Fermi level less its valence edge. The spacing is between the two facing planes of atoms. The work of separation parts the two without letting either relax.", "free_sheet": {"structure": "matlockite type", "lattice_A": [3.984, 3.984], "ionisation_energy_eV": 6.767, "electron_affinity_eV": 4.824}, "values": {"electron_barrier_eV": -0.467, "hole_barrier_eV": 2.41, "work_function_of_slab_underside_eV": 4.124, "vacuum_level_change_on_adding_sheet_eV": 0.262, "rigid_work_of_separation_J_per_m2": 0.295, "spacing_between_outer_planes_A": 3.583}, "cells": [{"contact_thickness": "4 planes", "contact_strains": [0.0093, -0.0011], "area_A2": 111.13, "weight": 0.5, "values": {"electron_barrier_eV": -0.496, "hole_barrier_eV": 2.439, "work_function_of_slab_underside_eV": 4.053, "vacuum_level_change_on_adding_sheet_eV": 0.305, "rigid_work_of_separation_J_per_m2": 0.301, "spacing_between_outer_planes_A": 3.548}, "largest_force_eV_per_A": 0.024, "structure_from_learned_potential": {"cell_A": [[3.984, 3.984, 0.0], [-15.938, 11.953, 0.0], [0.0, 0.0, 30.429]], "symbols": ["Bi", "I", "Bi", "O", "O", "I", "Bi", "I", "Bi", "O", "O", "I", "Bi", "I", "Bi", "O", "O", "I", "Bi", "I", "Bi", "O", "O", "I", "Bi", "I", "Bi", "O", "O", "I", "Bi", "I", "Bi", "O", "O", "I", "Bi", "I", "Bi", "O", "O", "I", "Al", "Al", "Al", "Al", "Al", "Al", "Al", "Al", "Al", "Al", "Al", "Al", "Al", "Al", "Al", "Al", "Al", "Al", "Al", "Al", "Al", "Al", "Al", "Al", "Al", "Al", "Al", "Al", "Al", "Al", "Al", "Al", "Al", "Al", "Al", "Al", "Al", "Al", "Al", "Al", "Al", "Al", "Al", "Al", "Al", "Al", "Al", "Al", "Al", "Al", "Al", "Al", "Al", "Al", "Al", "Al", "Al", "Al", "Al", "Al", "Al", "Al", "Al", "Al"], "positions_A": [[-21.163, 23.098, 21.568], [-19.169, 25.086, 23.427], [-19.173, 25.091, 19.132], [-21.163, 25.086, 20.317], [-19.172, 23.097, 20.315], [-21.188, 23.124, 17.135], [-17.173, 19.109, 21.568], [-15.186, 21.102, 23.426], [-15.193, 21.111, 19.134], [-17.177, 21.103, 20.32], [-15.182, 19.109, 20.315], [-17.177, 19.108, 17.17], [-17.183, 23.103, 21.569], [-15.184, 25.085, 23.426], [-15.182, 25.085, 19.134], [-17.179, 25.09, 20.317], [-15.184, 23.095, 20.318], [-17.169, 23.085, 17.181], [-13.19, 15.126, 21.563], [-11.201, 17.117, 23.427], [-11.205, 17.124, 19.132], [-13.192, 17.12, 20.317], [-11.197, 15.126, 20.315], [-13.183, 15.116, 17.163], [-13.194, 19.113, 21.568], [-11.2, 21.101, 23.427], [-11.202, 21.104, 19.132], [-13.191, 21.1, 20.316], [-11.202, 19.11, 20.315], [-13.162, 19.083, 17.134], [-9.213, 11.15, 21.564], [-7.215, 13.132, 23.427], [-7.214, 13.132, 19.131], [-9.21, 13.138, 20.316], [-7.215, 11.142, 20.316], [-9.224, 11.154, 17.171], [-9.21, 15.129, 21.566], [-7.216, 17.116, 23.429], [-7.218, 17.12, 19.131], [-9.207, 17.115, 20.316], [-7.22, 15.128, 20.314], [-9.21, 15.133, 17.107], [0.007, 0.006, 13.912], [1.983, 1.981, 13.923], [-0.754, 2.74, 14.048], [-3.493, 3.494, 13.886], [1.225, 4.745, 13.883], [-1.507, 5.478, 13.892], [-4.232, 6.22, 13.947], [-6.977, 6.97, 13.888], [-9.71, 7.714, 14.026], [-2.262, 8.235, 13.916], [-4.981, 8.963, 13.886], [-7.71, 9.696, 13.896], [-10.457, 10.442, 13.922], [-13.195, 11.197, 14.078], [-8.449, 12.446, 13.911], [-11.206, 13.191, 13.888], [-12.368, 14.361, 11.607], [-14.361, 12.368, 11.607], [-1.162, 1.162, 11.607], [0.083, 5.894, 11.607], [0.83, 3.154, 11.607], [-1.909, 3.902, 11.607], [-4.648, 4.648, 11.607], [-3.403, 9.38, 11.607], [-6.143, 10.127, 11.607], [-2.656, 6.641, 11.607], [-5.396, 7.388, 11.607], [-8.135, 8.135, 11.607], [-10.874, 8.882, 11.607], [-9.629, 13.614, 11.607], [-8.882, 10.874, 11.607], [-11.621, 11.621, 11.607], [-12.784, 12.784, 9.317], [-10.791, 14.776, 9.317], [2.407, 3.569, 9.317], [-0.332, 4.316, 9.317], [0.415, 1.577, 9.317], [-2.324, 2.324, 9.317], [-1.079, 7.056, 9.317], [-3.818, 7.803, 9.317], [-6.558, 8.55, 9.317], [-3.071, 5.064, 9.317], [-5.811, 5.811, 9.317], [-8.55, 6.558, 9.317], [-7.305, 11.289, 9.317], [-10.044, 12.036, 9.317], [-9.297, 9.297, 9.317], [-12.036, 10.044, 9.317], [-13.198, 11.206, 7.0], [-11.206, 13.198, 7.0], [1.992, 1.992, 7.0], [-0.747, 2.739, 7.0], [0.0, 0.0, 7.0], [1.245, 4.732, 7.0], [-1.494, 5.479, 7.0], [-4.234, 6.226, 7.0], [-6.973, 6.973, 7.0], [-3.486, 3.486, 7.0], [-2.241, 8.218, 7.0], [-4.981, 8.965, 7.0], [-7.72, 9.712, 7.0], [-10.459, 10.459, 7.0], [-9.712, 7.72, 7.0], [-8.467, 12.451, 7.0]]}, "structure_after_dft": {"cell_A": [[3.984, 3.984, 0.0], [-15.938, 11.953, 0.0], [0.0, 0.0, 30.429]], "symbols": ["Bi", "I", "Bi", "O", "O", "I", "Bi", "I", "Bi", "O", "O", "I", "Bi", "I", "Bi", "O", "O", "I", "Bi", "I", "Bi", "O", "O", "I", "Bi", "I", "Bi", "O", "O", "I", "Bi", "I", "Bi", "O", "O", "I", "Bi", "I", "Bi", "O", "O", "I", "Al", "Al", "Al", "Al", "Al", "Al", "Al", "Al", "Al", "Al", "Al", "Al", "Al", "Al", "Al", "Al", "Al", "Al", "Al", "Al", "Al", "Al", "Al", "Al", "Al", "Al", "Al", "Al", "Al", "Al", "Al", "Al", "Al", "Al", "Al", "Al", "Al", "Al", "Al", "Al", "Al", "Al", "Al", "Al", "Al", "Al", "Al", "Al", "Al", "Al", "Al", "Al", "Al", "Al", "Al", "Al", "Al", "Al", "Al", "Al", "Al", "Al", "Al", "Al"], "positions_A": [[-21.166, 23.094, 21.686], [-19.174, 25.087, 23.528], [-19.174, 25.087, 19.253], [-21.166, 25.086, 20.458], [-19.174, 23.095, 20.458], [-21.17, 23.099, 17.367], [-17.18, 19.109, 21.686], [-15.188, 21.101, 23.527], [-15.19, 21.104, 19.253], [-17.181, 21.102, 20.458], [-15.188, 19.109, 20.458], [-17.183, 19.111, 17.373], [-17.182, 23.095, 21.687], [-15.189, 25.086, 23.527], [-15.188, 25.086, 19.253], [-17.182, 25.087, 20.458], [-15.189, 23.094, 20.459], [-17.18, 23.093, 17.373], [-13.196, 15.125, 21.685], [-11.204, 17.117, 23.526], [-11.204, 17.118, 19.252], [-13.196, 17.118, 20.457], [-11.203, 15.125, 20.457], [-13.195, 15.123, 17.373], [-13.196, 19.109, 21.686], [-11.204, 21.101, 23.527], [-11.204, 21.102, 19.253], [-13.196, 21.101, 20.458], [-11.204, 19.109, 20.457], [-13.192, 19.106, 17.362], [-9.213, 11.142, 21.686], [-7.22, 13.133, 23.527], [-7.218, 13.132, 19.252], [-9.212, 13.134, 20.457], [-7.22, 11.141, 20.458], [-9.212, 11.14, 17.372], [-9.212, 15.125, 21.686], [-7.22, 17.118, 23.528], [-7.22, 17.117, 19.252], [-9.211, 17.116, 20.457], [-7.22, 15.126, 20.457], [-9.212, 15.127, 17.357], [-0.007, 0.007, 13.818], [1.982, 1.996, 13.817], [-0.754, 2.743, 13.834], [-3.495, 3.49, 13.815], [1.235, 4.737, 13.822], [-1.502, 5.483, 13.814], [-4.238, 6.226, 13.822], [-6.982, 6.975, 13.816], [-9.722, 7.727, 13.818], [-2.252, 8.225, 13.82], [-4.986, 8.971, 13.815], [-7.726, 9.714, 13.826], [-10.47, 10.462, 13.818], [-13.206, 11.211, 13.831], [-8.473, 12.459, 13.818], [-11.215, 13.204, 13.826], [-12.368, 14.361, 11.503], [-14.361, 12.368, 11.503], [-1.162, 1.162, 11.503], [0.083, 5.894, 11.503], [0.83, 3.154, 11.503], [-1.909, 3.902, 11.503], [-4.648, 4.648, 11.503], [-3.403, 9.38, 11.503], [-6.143, 10.127, 11.503], [-2.656, 6.641, 11.503], [-5.396, 7.388, 11.503], [-8.135, 8.135, 11.503], [-10.874, 8.882, 11.503], [-9.629, 13.614, 11.503], [-8.882, 10.874, 11.503], [-11.621, 11.621, 11.503], [-12.784, 12.784, 9.235], [-10.791, 14.776, 9.235], [2.407, 3.569, 9.235], [-0.332, 4.316, 9.235], [0.415, 1.577, 9.235], [-2.324, 2.324, 9.235], [-1.079, 7.056, 9.235], [-3.818, 7.803, 9.235], [-6.558, 8.55, 9.235], [-3.071, 5.064, 9.235], [-5.811, 5.811, 9.235], [-8.55, 6.558, 9.235], [-7.305, 11.289, 9.235], [-10.044, 12.036, 9.235], [-9.297, 9.297, 9.235], [-12.036, 10.044, 9.235], [-13.198, 11.206, 6.923], [-11.206, 13.198, 6.923], [1.992, 1.992, 6.923], [-0.747, 2.739, 6.923], [0.0, 0.0, 6.923], [1.245, 4.732, 6.923], [-1.494, 5.479, 6.923], [-4.234, 6.226, 6.923], [-6.973, 6.973, 6.923], [-3.486, 3.486, 6.923], [-2.241, 8.218, 6.923], [-4.981, 8.965, 6.923], [-7.72, 9.712, 6.923], [-10.459, 10.459, 6.923], [-9.712, 7.72, 6.923], [-8.467, 12.451, 6.923]]}}, {"contact_thickness": "5 planes", "contact_strains": [0.0093, -0.0011], "area_A2": 111.13, "weight": 0.5, "values": {"electron_barrier_eV": -0.438, "hole_barrier_eV": 2.381, "work_function_of_slab_underside_eV": 4.195, "vacuum_level_change_on_adding_sheet_eV": 0.22, "rigid_work_of_separation_J_per_m2": 0.289, "spacing_between_outer_planes_A": 3.618}, "largest_force_eV_per_A": 0.021, "structure_from_learned_potential": {"cell_A": [[3.984, 3.984, 0.0], [-15.938, 11.953, 0.0], [0.0, 0.0, 32.74]], "symbols": ["Bi", "I", "Bi", "O", "O", "I", "Bi", "I", "Bi", "O", "O", "I", "Bi", "I", "Bi", "O", "O", "I", "Bi", "I", "Bi", "O", "O", "I", "Bi", "I", "Bi", "O", "O", "I", "Bi", "I", "Bi", "O", "O", "I", "Bi", "I", "Bi", "O", "O", "I", "Al", "Al", "Al", "Al", "Al", "Al", "Al", "Al", "Al", "Al", "Al", "Al", "Al", "Al", "Al", "Al", "Al", "Al", "Al", "Al", "Al", "Al", "Al", "Al", "Al", "Al", "Al", "Al", "Al", "Al", "Al", "Al", "Al", "Al", "Al", "Al", "Al", "Al", "Al", "Al", "Al", "Al", "Al", "Al", "Al", "Al", "Al", "Al", "Al", "Al", "Al", "Al", "Al", "Al", "Al", "Al", "Al", "Al", "Al", "Al", "Al", "Al", "Al", "Al", "Al", "Al", "Al", "Al", "Al", "Al", "Al", "Al", "Al", "Al", "Al", "Al", "Al", "Al", "Al", "Al"], "positions_A": [[-21.163, 23.1, 23.878], [-19.17, 25.088, 25.738], [-19.174, 25.093, 21.443], [-21.163, 25.088, 22.626], [-19.173, 23.099, 22.625], [-21.19, 23.128, 19.444], [-17.173, 19.11, 23.878], [-15.186, 21.104, 25.737], [-15.193, 21.113, 21.446], [-17.178, 21.105, 22.63], [-15.182, 19.111, 22.625], [-17.176, 19.11, 19.487], [-17.183, 23.106, 23.878], [-15.184, 25.087, 25.736], [-15.182, 25.086, 21.446], [-17.18, 25.093, 22.627], [-15.185, 23.097, 22.629], [-17.17, 23.087, 19.497], [-13.19, 15.128, 23.873], [-11.201, 17.119, 25.737], [-11.206, 17.126, 21.441], [-13.192, 17.122, 22.626], [-11.197, 15.128, 22.624], [-13.183, 15.117, 19.481], [-13.194, 19.116, 23.878], [-11.2, 21.102, 25.738], [-11.202, 21.106, 21.443], [-13.19, 21.102, 22.626], [-11.202, 19.112, 22.625], [-13.16, 19.084, 19.443], [-9.214, 11.152, 23.874], [-7.216, 13.134, 25.737], [-7.214, 13.134, 21.44], [-9.211, 13.141, 22.626], [-7.216, 11.145, 22.626], [-9.224, 11.157, 19.488], [-9.21, 15.132, 23.876], [-7.216, 17.118, 25.74], [-7.218, 17.122, 21.44], [-9.207, 17.117, 22.626], [-7.221, 15.13, 22.624], [-9.21, 15.135, 19.417], [0.008, 0.004, 16.217], [1.982, 1.978, 16.226], [-0.756, 2.739, 16.359], [-3.494, 3.492, 16.192], [1.226, 4.741, 16.189], [-1.508, 5.476, 16.198], [-4.233, 6.219, 16.253], [-6.978, 6.968, 16.193], [-9.709, 7.711, 16.339], [-2.263, 8.233, 16.222], [-4.982, 8.961, 16.192], [-7.71, 9.695, 16.202], [-10.457, 10.439, 16.226], [-13.195, 11.194, 16.39], [-8.448, 12.444, 16.216], [-11.206, 13.188, 16.195], [-12.368, 14.361, 13.916], [-14.361, 12.368, 13.916], [-1.162, 1.162, 13.916], [0.083, 5.894, 13.916], [0.83, 3.154, 13.916], [-1.909, 3.902, 13.916], [-4.648, 4.648, 13.916], [-3.403, 9.38, 13.916], [-6.143, 10.127, 13.916], [-2.656, 6.641, 13.916], [-5.396, 7.388, 13.916], [-8.135, 8.135, 13.916], [-10.874, 8.882, 13.916], [-9.629, 13.614, 13.916], [-8.882, 10.874, 13.916], [-11.621, 11.621, 13.916], [-12.784, 12.784, 11.62], [-10.791, 14.776, 11.62], [2.407, 3.569, 11.62], [-0.332, 4.316, 11.62], [0.415, 1.577, 11.62], [-2.324, 2.324, 11.62], [-1.079, 7.056, 11.62], [-3.818, 7.803, 11.62], [-6.558, 8.55, 11.62], [-3.071, 5.064, 11.62], [-5.811, 5.811, 11.62], [-8.55, 6.558, 11.62], [-7.305, 11.289, 11.62], [-10.044, 12.036, 11.62], [-9.297, 9.297, 11.62], [-12.036, 10.044, 11.62], [-13.198, 11.206, 9.32], [-11.206, 13.198, 9.32], [1.992, 1.992, 9.32], [-0.747, 2.739, 9.32], [0.0, 0.0, 9.32], [1.245, 4.732, 9.32], [-1.494, 5.479, 9.32], [-4.234, 6.226, 9.32], [-6.973, 6.973, 9.32], [-3.486, 3.486, 9.32], [-2.241, 8.218, 9.32], [-4.981, 8.965, 9.32], [-7.72, 9.712, 9.32], [-10.459, 10.459, 9.32], [-9.712, 7.72, 9.32], [-8.467, 12.451, 9.32], [-9.629, 13.614, 7.0], [-11.621, 11.621, 7.0], [-14.361, 12.368, 7.0], [-1.162, 1.162, 7.0], [-12.368, 14.361, 7.0], [0.83, 3.154, 7.0], [-1.909, 3.902, 7.0], [-4.648, 4.648, 7.0], [-3.403, 9.38, 7.0], [0.083, 5.894, 7.0], [-2.656, 6.641, 7.0], [-5.396, 7.388, 7.0], [-8.135, 8.135, 7.0], [-10.874, 8.882, 7.0], [-6.143, 10.127, 7.0], [-8.882, 10.874, 7.0]]}, "structure_after_dft": {"cell_A": [[3.984, 3.984, 0.0], [-15.938, 11.953, 0.0], [0.0, 0.0, 32.74]], "symbols": ["Bi", "I", "Bi", "O", "O", "I", "Bi", "I", "Bi", "O", "O", "I", "Bi", "I", "Bi", "O", "O", "I", "Bi", "I", "Bi", "O", "O", "I", "Bi", "I", "Bi", "O", "O", "I", "Bi", "I", "Bi", "O", "O", "I", "Bi", "I", "Bi", "O", "O", "I", "Al", "Al", "Al", "Al", "Al", "Al", "Al", "Al", "Al", "Al", "Al", "Al", "Al", "Al", "Al", "Al", "Al", "Al", "Al", "Al", "Al", "Al", "Al", "Al", "Al", "Al", "Al", "Al", "Al", "Al", "Al", "Al", "Al", "Al", "Al", "Al", "Al", "Al", "Al", "Al", "Al", "Al", "Al", "Al", "Al", "Al", "Al", "Al", "Al", "Al", "Al", "Al", "Al", "Al", "Al", "Al", "Al", "Al", "Al", "Al", "Al", "Al", "Al", "Al", "Al", "Al", "Al", "Al", "Al", "Al", "Al", "Al", "Al", "Al", "Al", "Al", "Al", "Al", "Al", "Al"], "positions_A": [[-21.167, 23.096, 24.084], [-19.175, 25.089, 25.928], [-19.174, 25.089, 21.649], [-21.167, 25.088, 22.857], [-19.175, 23.097, 22.858], [-21.17, 23.1, 19.771], [-17.181, 19.111, 24.084], [-15.189, 21.103, 25.927], [-15.191, 21.105, 21.65], [-17.182, 21.104, 22.859], [-15.189, 19.111, 22.857], [-17.183, 19.112, 19.775], [-17.183, 23.097, 24.085], [-15.19, 25.088, 25.927], [-15.189, 25.088, 21.65], [-17.182, 25.089, 22.858], [-15.19, 23.096, 22.858], [-17.181, 23.095, 19.774], [-13.196, 15.126, 24.082], [-11.205, 17.119, 25.926], [-11.204, 17.119, 21.647], [-13.197, 17.119, 22.856], [-11.204, 15.126, 22.856], [-13.196, 15.126, 19.773], [-13.197, 19.111, 24.083], [-11.204, 21.103, 25.927], [-11.205, 21.104, 21.649], [-13.197, 21.103, 22.857], [-11.205, 19.111, 22.856], [-13.194, 19.108, 19.767], [-9.214, 11.144, 24.083], [-7.221, 13.135, 25.927], [-7.22, 13.134, 21.647], [-9.213, 13.135, 22.856], [-7.221, 11.143, 22.857], [-9.212, 11.142, 19.772], [-9.212, 15.127, 24.083], [-7.221, 17.119, 25.927], [-7.22, 17.119, 21.646], [-9.212, 17.118, 22.856], [-7.221, 15.128, 22.856], [-9.213, 15.128, 19.762], [-0.01, 0.012, 16.15], [1.976, 1.998, 16.151], [-0.756, 2.745, 16.163], [-3.498, 3.495, 16.146], [1.229, 4.743, 16.156], [-1.507, 5.485, 16.148], [-4.239, 6.226, 16.153], [-6.986, 6.978, 16.148], [-9.728, 7.732, 16.149], [-2.26, 8.231, 16.153], [-4.99, 8.974, 16.149], [-7.727, 9.714, 16.158], [-10.475, 10.463, 16.15], [-13.21, 11.215, 16.157], [-8.475, 12.462, 16.151], [-11.219, 13.207, 16.159], [-12.368, 14.361, 13.808], [-14.361, 12.368, 13.808], [-1.162, 1.162, 13.808], [0.083, 5.894, 13.808], [0.83, 3.154, 13.808], [-1.909, 3.902, 13.808], [-4.648, 4.648, 13.808], [-3.403, 9.38, 13.808], [-6.143, 10.127, 13.808], [-2.656, 6.641, 13.808], [-5.396, 7.388, 13.808], [-8.135, 8.135, 13.808], [-10.874, 8.882, 13.808], [-9.629, 13.614, 13.808], [-8.882, 10.874, 13.808], [-11.621, 11.621, 13.808], [-12.784, 12.784, 11.498], [-10.791, 14.776, 11.498], [2.407, 3.569, 11.498], [-0.332, 4.316, 11.498], [0.415, 1.577, 11.498], [-2.324, 2.324, 11.498], [-1.079, 7.056, 11.498], [-3.818, 7.803, 11.498], [-6.558, 8.55, 11.498], [-3.071, 5.064, 11.498], [-5.811, 5.811, 11.498], [-8.55, 6.558, 11.498], [-7.305, 11.289, 11.498], [-10.044, 12.036, 11.498], [-9.297, 9.297, 11.498], [-12.036, 10.044, 11.498], [-13.198, 11.206, 9.186], [-11.206, 13.198, 9.186], [1.992, 1.992, 9.186], [-0.747, 2.739, 9.186], [0.0, 0.0, 9.186], [1.245, 4.732, 9.186], [-1.494, 5.479, 9.186], [-4.234, 6.226, 9.186], [-6.973, 6.973, 9.186], [-3.486, 3.486, 9.186], [-2.241, 8.218, 9.186], [-4.981, 8.965, 9.186], [-7.72, 9.712, 9.186], [-10.459, 10.459, 9.186], [-9.712, 7.72, 9.186], [-8.467, 12.451, 9.186], [-9.629, 13.614, 6.843], [-11.621, 11.621, 6.843], [-14.361, 12.368, 6.843], [-1.162, 1.162, 6.843], [-12.368, 14.361, 6.843], [0.83, 3.154, 6.843], [-1.909, 3.902, 6.843], [-4.648, 4.648, 6.843], [-3.403, 9.38, 6.843], [0.083, 5.894, 6.843], [-2.656, 6.641, 6.843], [-5.396, 7.388, 6.843], [-8.135, 8.135, 6.843], [-10.874, 8.882, 6.843], [-6.143, 10.127, 6.843], [-8.882, 10.874, 6.843]]}}], "notes_on_the_results": {"notes": ["in the slab's own method the sheet's conduction edge lies at −0.31 eV from the Fermi level, so with 0.1 eV of smearing electrons enter that band and hold the Fermi level there; the electron barrier uses HSE06's edge with its spin–orbit shift, which lies at −0.16 eV from that one", "a negative electron barrier means that there is none, and its size is overstated, by up to 0.16 eV, since in the slab's own method, which has no spin–orbit coupling, that band begins to fill so much later"]}, "run_times": ["starting structure from the learned potential PET-MAD, 2 runs (106 to 122 atoms): 35 to 46 s each on 16 vCPUs (AMD EPYC).", "r²SCAN+rVV10 relaxation in our DFT code, 2 runs (106 to 122 atoms): 422 to 1,482 s each on 60 vCPUs (AMD EPYC, Intel Xeon).", "r²SCAN+rVV10 single point in our DFT code, 2 runs (106 to 122 atoms): 189 to 218 s each on 60 vCPUs (AMD EPYC, Intel Xeon).", "r²SCAN+rVV10 single points on the whole and its two parts in our DFT code, 2 runs (106 to 122 atoms): 220 to 404 s each on 60 vCPUs (AMD EPYC, Intel Xeon).", "HSE06 run on the free sheet of BiOI for its spin–orbit shifts, without the coupling, started from r²SCAN, in our DFT code (6 atoms): 30 s on 16 vCPUs (Intel Xeon).", "HSE06 run on the free sheet of BiOI for its spin–orbit shifts, with the coupling, started from r²SCAN, in our DFT code (6 atoms): 369 s on 16 vCPUs (Intel Xeon)."]}